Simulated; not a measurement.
{"material": "amorphous Zn₆₁Sn₃₉ oxide", "family": "amorphous oxide semiconductors", "design": {"base": "Zn", "second": "Sn", "second_percent": 39, "third": null, "third_percent": 0, "fourth": null, "fourth_percent": 0}, "nominal_atomic_percent": {"O": 58.16, "Sn": 16.32, "Zn": 25.52}, "method": "One cell of this glass, which learned potentials quenched from the melt and DFT then relaxed. One cell's values scatter about the glass's. Springs kept the hot anions from pairing. So fast a quench leaves more disorder than a real glass has, and the composition may really crystallise or unmix. VASP then calculated the cells in r²SCAN+rVV10 at one k-point, without spin. A cell counts as relaxed if no force is over 0.15 eV/Å. A learned potential proposes how the ions follow a strain or a field, and directions in which it slides are pinned. That can leave one cell's modulus a fifth too high. The moduli are Voigt's averages, an upper bound. Neighbours are counted within 1.32 times the cation's usual distance to its three nearest anions, and their means are over the cations. The mean bond length averages each kind of bond's median. The formation energy is from the elements' crystals and molecules, whose runs had their own cutoff and k-meshes, with no correction. The electrons' responses are plain r²SCAN's. ε∞ is from our DFT code, by perturbation theory on a 3×3×3 mesh, with the cells as VASP had relaxed them. The ions' part of κ is VASP's, with Born charges from a finite field at one k-point. The spectrum is VASP's, of independent electrons on a 3×3×3 mesh, with the empty bands raised by HSE06's shift. Tauc's line is fitted where α is 30,000 to 200,000 per cm, and no gap is given where it ends well below the cells' lowest transitions. The index is at 633 nm, from our DFT code's ε∞, with that spectrum's dispersion.", "check_against_measurements": {"summary": "Against measurements on dense films and bulk glasses of oxides and oxynitrides, this method's mean error, and its root-mean-square error in a change, were: density 1% low and 5% (45 cases); Young's modulus 18% low and 21% (29 cases); index 1% high and 3% (34 cases); dielectric constant κ 3% low and 37% (76 cases); Tauc gap 13% low and 23% (31 cases, and 1 with no value). Over amorphous materials of all sorts, they were 1% high and 2% for 50 bond lengths, and 1% high and 13% for 53 coordination numbers. No formation energy or thermal conductivity was compared. Those cases had ε∞ from VASP's finite field at one k-point, so the index and κ with our DFT code's ε∞ haven't been compared with measurements.", "properties": {"density": {"bar": "met", "least_change_taken_as_resolved": "12%"}, "Young's modulus": {"bar": "missed, with an error in a change of 21% (23% among films), against a bar of 11% and 64% for predicting no change", "least_change_taken_as_resolved": "26%"}, "refractive index": {"bar": "missed, with an error in a change of 4.1% among films, against a bar of 3.5% and 19% for predicting no change", "least_change_taken_as_resolved": "7%"}, "dielectric constant κ": {"bar": "missed, with an error in a change of 37% (45% among films), against a bar of 15% and 90% for predicting no change", "least_change_taken_as_resolved": "57%"}, "mean bond length": {"bar": "missed, with an error in a change of 2.7% among films, against a bar of 2% and 22% for predicting no change", "least_change_taken_as_resolved": "4%"}, "mean coordination number": {"bar": "missed, with an error in a change of 13% (15% among films), against a bar of 10% and 69% for predicting no change", "least_change_taken_as_resolved": "17%"}}}, "atoms_in_the_cell": {"O": 57, "Sn": 16, "Zn": 25}, "density_g_per_cm3": 6.214, "youngs_modulus_gpa": 107.784, "mean_coordination": 4.976, "mean_bond_length_angstrom": 2.039, "formation_energy_ev_per_atom": -1.669, "static_dielectric_constant": 14.985, "refractive_index": 2.158, "bulk_modulus_gpa": 117.605, "shear_modulus_gpa": 40.002, "electronic_dielectric_constant": 4.36, "hse06_gap_between_levels_at_gamma_ev": 1.941, "failures": [], "structure_from_the_learned_potential": {"cubic_cell_side_angstrom": 10.598, "positions_angstrom": {"O": [[6.441, 4.989, 9.291], [0.799, 7.55, 7.649], [2.789, 5.192, 4.262], [4.595, 4.33, 7.022], [2.37, 0.566, 3.993], [10.538, 8.766, 1.383], [10.128, 0.616, 10.191], [0.863, 5.935, 2.514], [1.851, 4.73, 8.171], [9.294, 4.373, 0.2], [4.368, 1.597, 7.411], [5.468, 6.566, 5.926], [4.409, 9.903, 5.317], [0.863, 6.603, 10.215], [6.753, 8.741, 5.794], [6.724, 2.351, 2.565], [0.943, 3.404, 3.41], [1.701, 8.543, 3.969], [4.992, 0.177, 2.723], [6.958, 10.303, 8.2], [2.058, 2.645, 6.324], [3.472, 5.966, 1.45], [1.371, 3.831, 0.543], [8.116, 5.921, 6.081], [6.175, 7.477, 8.257], [8.883, 2.94, 4.991], [7.101, 3.001, 7.518], [7.67, 10.519, 2.348], [5.834, 5.163, 3.869], [1.889, 1.057, 1.405], [7.669, 8.071, 3.324], [2.767, 8.962, 1.185], [3.113, 7.575, 6.568], [4.569, 2.33, 4.926], [10.116, 2.826, 8.735], [7.437, 0.44, 4.989], [8.91, 8.507, 8.152], [10.075, 0.259, 3.698], [4.737, 1.112, 10.467], [9.569, 0.756, 7.079], [4.241, 3.638, 9.724], [1.198, 9.663, 9.219], [8.509, 5.278, 2.857], [1.603, 0.021, 6.637], [6.187, 5.784, 1.247], [6.004, 9.315, 0.208], [3.801, 3.211, 1.885], [4.078, 9.424, 8.335], [8.336, 7.419, 10.582], [0.171, 5.657, 5.41], [4.853, 8.236, 3.303], [9.566, 5.608, 8.382], [9.518, 2.354, 2.005], [9.626, 8.679, 5.617], [2.164, 1.853, 9.076], [7.331, 1.871, 10.406], [3.803, 6.898, 9.518]], "Sn": [[6.239, 0.628, 1.063], [3.283, 9.515, 3.203], [0.419, 4.743, 9.578], [2.33, 4.485, 2.312], [8.261, 9.878, 6.617], [3.18, 3.244, 7.961], [4.953, 8.302, 6.79], [9.764, 6.884, 6.764], [0.569, 0.938, 8.314], [9.243, 2.342, 0.012], [3.255, 1.016, 5.754], [8.438, 1.561, 3.569], [7.265, 8.642, 9.38], [4.756, 5.463, 10.445], [6.308, 9.597, 3.952], [1.061, 10.145, 0.56]], "Zn": [[0.582, 9.807, 5.037], [10.118, 4.424, 2.133], [4.394, 5.104, 5.255], [6.982, 6.707, 4.689], [1.481, 6.704, 4.33], [3.057, 2.241, 0.295], [7.853, 6.864, 1.778], [0.888, 1.542, 2.993], [8.845, 2.595, 6.962], [1.504, 7.268, 1.289], [1.376, 4.038, 5.231], [4.89, 6.411, 2.729], [9.263, 9.234, 2.747], [4.784, 2.224, 3.11], [2.501, 6.52, 8.08], [6.358, 5.573, 7.391], [9.064, 4.826, 4.691], [2.185, 9.003, 7.547], [10.44, 7.979, 9.389], [6.203, 3.014, 9.243], [8.164, 5.641, 9.739], [5.769, 2.717, 6.289], [4.099, 8.706, 10.22], [6.837, 4.276, 2.483], [5.146, 0.407, 8.695]]}}, "structure_relaxed_by_dft": {"cubic_cell_side_angstrom": 10.591, "positions_angstrom": {"O": [[6.431, 4.99, 9.301], [0.798, 7.547, 7.648], [2.789, 5.2, 4.244], [4.588, 4.326, 7.016], [2.374, 0.568, 3.994], [10.529, 8.754, 1.379], [10.118, 0.615, 10.193], [0.851, 5.934, 2.504], [1.847, 4.718, 8.17], [9.283, 4.374, 0.197], [4.375, 1.599, 7.41], [5.472, 6.558, 5.916], [4.405, 9.891, 5.314], [0.873, 6.598, 10.209], [6.746, 8.746, 5.802], [6.72, 2.346, 2.548], [0.946, 3.402, 3.415], [1.702, 8.545, 3.955], [4.991, 0.178, 2.724], [6.961, 10.312, 8.2], [2.065, 2.642, 6.319], [3.459, 5.966, 1.444], [1.359, 3.818, 0.543], [8.109, 5.92, 6.081], [6.174, 7.469, 8.262], [8.885, 2.93, 4.988], [7.11, 3.054, 7.506], [7.671, 10.508, 2.344], [5.827, 5.139, 3.866], [1.89, 1.05, 1.413], [7.665, 8.068, 3.33], [2.773, 8.958, 1.18], [3.107, 7.563, 6.542], [4.586, 2.307, 4.923], [10.117, 2.82, 8.718], [7.427, 0.447, 4.986], [8.904, 8.505, 8.141], [10.069, 0.258, 3.698], [4.727, 1.101, 10.471], [9.566, 0.754, 7.073], [4.232, 3.634, 9.722], [1.196, 9.658, 9.214], [8.495, 5.282, 2.857], [1.608, 0.023, 6.638], [6.173, 5.791, 1.255], [6.009, 9.31, 0.214], [3.796, 3.219, 1.877], [4.074, 9.409, 8.324], [8.341, 7.429, 10.579], [0.169, 5.649, 5.41], [4.847, 8.23, 3.292], [9.557, 5.607, 8.378], [9.506, 2.361, 2.005], [9.619, 8.674, 5.603], [2.167, 1.841, 9.074], [7.327, 1.862, 10.387], [3.792, 6.894, 9.505]], "Sn": [[6.235, 0.631, 1.068], [3.283, 9.517, 3.192], [0.416, 4.746, 9.574], [2.318, 4.482, 2.306], [8.257, 9.876, 6.614], [3.18, 3.238, 7.962], [4.949, 8.285, 6.785], [9.76, 6.885, 6.76], [0.57, 0.929, 8.311], [9.236, 2.344, 0.011], [3.263, 1.009, 5.755], [8.434, 1.559, 3.565], [7.263, 8.644, 9.374], [4.748, 5.464, 10.436], [6.3, 9.589, 3.955], [1.061, 10.136, 0.563]], "Zn": [[0.586, 9.808, 5.036], [10.1, 4.428, 2.133], [4.385, 5.099, 5.252], [6.979, 6.693, 4.676], [1.465, 6.706, 4.317], [3.058, 2.23, 0.295], [7.836, 6.864, 1.777], [0.888, 1.545, 3.003], [8.856, 2.609, 6.97], [1.535, 7.255, 1.282], [1.372, 4.041, 5.237], [4.863, 6.398, 2.745], [9.26, 9.222, 2.751], [4.775, 2.235, 3.104], [2.503, 6.506, 8.055], [6.375, 5.549, 7.38], [9.049, 4.82, 4.691], [2.181, 8.989, 7.541], [10.419, 7.967, 9.397], [6.205, 3.019, 9.24], [8.152, 5.644, 9.738], [5.776, 2.714, 6.287], [4.099, 8.696, 10.212], [6.828, 4.269, 2.471], [5.136, 0.401, 8.693]]}}, "run_times": ["r²SCAN response to a field in our DFT code, 4 runs (98 atoms): 26 to 34 s each on one H100."]}